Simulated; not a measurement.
{"material": "Au₂Pb on diamond(001)", "family": "contacts to diamond", "design": {"semiconductor": "diamond", "face": "(001)", "contact": "Au2Pb", "termination": null}, "name": "Au₂Pb on diamond(001)", "semiconductor": "diamond", "semiconductor_face": "(001)", "contact": "Au2Pb", "contact_structure": "relaxed from COD 1510457", "contact_space_group": "Fd-3m", "spin": "none, so any magnetic order is left out", "terminating_element": null, "segregated_element": null, "method": "Periodic cells of alternating semiconductor and contact, each with two interfaces and its own orientation of the contact, which takes the strain. The learned potential PET-MAD chose each cell's endings and arrangement. Our DFT code then relaxed all but the semiconductor's middle in r²SCAN (PAW, 480 eV). A barrier joins r²SCAN's Fermi level to the bulk's HSE06 band edges through the electrostatic potential in that middle, with spin–orbit coupling in the valence edge. It and the interface energy are means of the cell's two interfaces. The interface energy is against the bulk semiconductor and the strained contact, whose strain energy is the learned potential's, at the chemical potentials given, which are in the middle of any range that is left free, and against the pure element for any added atoms. That with no reservoir has each cell at the potentials that favour it least, of those that the two crystals allow. A relaxation has settled once its forces are under 0.12 eV/Å and the next step promises under 0.03 eV, or once they are under 0.35 eV/Å and two steps have gained under 0.03 eV.", "check_against_measurements": {"summary": "This method failed its comparison with measurements on such contacts. Against published hole barriers of 38 contacts on bare or terminated diamond, it was 0.62 eV off (root mean square), and 0.31 eV too high on average. The difference between two contacts or terminations was 0.66 eV off, which ties with the 0.67 eV of predicting none. Compounds and interface energies are unchecked. That comparison came before terminated faces were made to keep their order, and a rerun of most of those cases was no better. The calculated gap is 5.30 eV, against a measured 5.47 (as quoted by Baumann and Nemanich, Journal of Applied Physics 83, 2072, 1998). So these values are this method's, and aren't known to be a real contact's.", "properties": {}}, "notes": ["with one cell, the barrier is that of the arrangement found, and another search could give a different one", "every interface is clean and at 0 K; the search lets the outer 3 to 4 Å of each crystal mix, which for a reactive metal can take up most or all of the contact, as that may be only 11 Å thick", "the search is short and can miss the lowest arrangement, and the barriers have no image lowering or band bending", "the k-mesh is shifted to leave out the zone's centre, so states at a band's very edge aren't sampled; a negative barrier means that the Fermi level lies in the band, and its size is rough", "VASP supplied the band edges' small steps from the k-mesh to the true extrema, and the spin–orbit shift"], "electron_barrier_eV": 4.33, "hole_barrier_eV": 0.97, "hse06_band_gap_eV": 5.3, "interface_energy_J_per_m2": 4.78, "interface_energy_with_no_reservoir_J_per_m2": 4.81, "values_are": "means over the cells", "cells_without_a_result": 0, "barrier_standard_error_eV": 0.14, "barrier_standard_error_is": "from the 0.14 eV by which such a contact's cells usually scatter", "chemical_potentials_against_the_elements_eV": {"C": 0.0, "Au": -0.04, "Pb": -0.09}, "cells": [{"contact_face": "(100)", "contact_strains_percent": [-1.0, -1.0], "area_angstrom2": 31.7, "formula": "C95Au17Pb7", "electron_barrier_eV": 4.33, "hole_barrier_eV": 0.97, "interface_energy_J_per_m2": 4.78, "k_mesh": [6, 6, 1], "largest_force_eV_per_angstrom": 0.219, "relaxation_settled": true, "thickest_mixed_layer_angstrom": 0.0, "contact_atoms": 24, "contact_atoms_over_3.6_angstrom_from_the_semiconductors": 16, "structure_from_the_learned_potential": {"lattice_angstrom": [[2.518, 5.035, 0.0], [-5.035, 2.518, 0.0], [-0.733, 3.492, 33.559]], "species": ["Pb", "Au", "Au", "Pb", "Au", "Au", "Au", "C", "C", "C", "C", "C", "C", "C", "C", "C", "C", "C", "C", "C", "C", "C", "C", "C", "C", "C", "C", "C", "C", "C", "C", "C", "C", "C", "C", "C", "C", "C", "C", "C", "C", "C", "C", "C", "C", "C", "C", "C", "C", "C", "C", "C", "C", "C", "C", "C", "C", "C", "C", "C", "C", "C", "C", "C", "C", "C", "C", "C", "C", "C", "C", "C", "C", "C", "C", "C", "C", "C", "C", "C", "C", "C", "C", "C", "C", "C", "C", "C", "C", "C", "C", "C", "C", "C", "C", "C", "C", "C", "C", "C", "C", "C", "Au", "Au", "Au", "Pb", "Au", "Pb", "Au", "Au", "Pb", "Au", "Au", "Pb", "Au", "Au", "Pb", "Au", "Au"], "cartesian_positions_angstrom": [[-2.555, 2.44, -11.897], [2.188, 5.122, -11.228], [0.246, 2.854, -11.143], [-2.528, 4.985, -9.373], [0.352, 4.985, -9.203], [-4.036, 2.534, -8.703], [-0.999, 2.518, -8.693], [-2.518, 2.515, -7.159], [-3.024, 5.028, -7.056], [0.523, 5.044, -7.062], [0.404, 2.514, -6.992], [2.132, 5.041, -6.986], [-2.458, 1.27, -6.309], [-2.58, 3.766, -6.307], [-2.608, 6.274, -6.237], [0.095, 3.797, -6.24], [0.002, 1.262, -6.188], [-1.253, 3.81, -5.42], [-1.262, 6.262, -5.412], [-1.254, 1.329, -5.311], [-3.782, 3.71, -5.311], [1.26, 3.781, -5.246], [-1.258, 5.034, -4.492], [-3.776, 2.487, -4.461], [-1.26, 2.556, -4.463], [1.258, 5.057, -4.424], [-3.776, 5.016, -4.422], [0.0, 5.036, -3.561], [-2.518, 2.518, -3.561], [-2.518, 5.036, -3.561], [0.0, 0.0, -3.561], [0.0, 2.518, -3.561], [0.0, 6.294, -2.67], [-2.518, 3.777, -2.67], [-2.518, 6.294, -2.67], [0.0, 1.259, -2.67], [0.0, 3.777, -2.67], [1.259, 3.777, -1.78], [-1.259, 1.259, -1.78], [-1.259, 3.777, -1.78], [-1.259, 6.294, -1.78], [-3.777, 3.777, -1.78], [1.259, 5.036, -0.89], [-1.259, 2.518, -0.89], [-1.259, 5.036, -0.89], [-3.777, 2.518, -0.89], [1.259, 2.518, -0.89], [-2.518, 5.036, 0.0], [0.0, 0.0, 0.0], [0.0, 2.518, 0.0], [0.0, 5.036, 0.0], [-2.518, 2.518, 0.0], [-2.518, 6.294, 0.89], [0.0, 1.259, 0.89], [0.0, 3.777, 0.89], [-2.518, 1.259, 0.89], [-2.518, 3.777, 0.89], [-1.259, 3.777, 1.78], [-1.259, 6.294, 1.78], [-3.777, 3.777, 1.78], [1.259, 3.777, 1.78], [-1.259, 1.259, 1.78], [-1.259, 5.036, 2.67], [-3.777, 2.518, 2.67], [1.259, 2.518, 2.67], [1.259, 5.036, 2.67], [-1.259, 2.518, 2.67], [0.0, 2.518, 3.561], [0.0, 5.036, 3.561], [-2.518, 2.518, 3.561], [-2.518, 5.036, 3.561], [0.0, 0.0, 3.561], [-0.004, 1.257, 4.442], [-2.526, 6.298, 4.448], [-2.512, 3.776, 4.445], [-0.005, 6.291, 4.448], [-0.002, 3.777, 4.451], [-1.265, 1.26, 5.328], [-3.773, 3.783, 5.324], [-1.253, 3.781, 5.343], [-1.273, 6.287, 5.335], [1.255, 3.777, 5.346], [-1.239, 2.517, 6.197], [-3.796, 2.519, 6.194], [-3.744, 5.034, 6.237], [1.227, 5.039, 6.234], [-1.258, 5.038, 6.268], [-2.51, 2.52, 7.02], [0.058, 2.505, 7.084], [2.45, 5.048, 7.086], [-0.034, 5.053, 7.187], [-2.485, 5.026, 7.189], [0.006, 1.259, 7.971], [-2.519, 1.36, 8.017], [-2.491, 3.683, 8.014], [0.014, 3.712, 8.069], [-2.51, 6.353, 8.074], [-3.768, 3.383, 8.764], [-1.241, 1.649, 8.781], [-1.248, 6.814, 8.827], [-1.245, 3.274, 8.858], [1.267, 3.768, 8.897], [1.251, 5.215, 10.42], [-3.821, 4.781, 10.465], [-1.3, 3.688, 10.988], [-1.091, 6.737, 11.262], [-0.583, 1.535, 12.692], [1.318, 3.714, 13.356], [-1.648, 4.059, 13.731], [-0.139, 6.488, 14.579], [0.449, 1.02, 15.454], [-2.191, 5.361, 16.206], [0.387, 4.282, 16.366], [-2.019, 2.404, 17.403], [2.541, 4.701, 18.405], [0.959, 2.383, 18.392], [-0.712, 4.876, 19.426], [-0.888, 1.419, 20.428], [-3.166, 3.206, 20.399]]}, "structure_relaxed_in_r2scan": {"lattice_angstrom": [[2.518, 5.035, 0.0], [-5.035, 2.518, 0.0], [-1.385, 3.354, 33.923]], "species": ["Pb", "Au", "Au", "Pb", "Au", "Au", "Au", "C", "C", "C", "C", "C", "C", "C", "C", "C", "C", "C", "C", "C", "C", "C", "C", "C", "C", "C", "C", "C", "C", "C", "C", "C", "C", "C", "C", "C", "C", "C", "C", "C", "C", "C", "C", "C", "C", "C", "C", "C", "C", "C", "C", "C", "C", "C", "C", "C", "C", "C", "C", "C", "C", "C", "C", "C", "C", "C", "C", "C", "C", "C", "C", "C", "C", "C", "C", "C", "C", "C", "C", "C", "C", "C", "C", "C", "C", "C", "C", "C", "C", "C", "C", "C", "C", "C", "C", "C", "C", "C", "C", "C", "C", "C", "Au", "Au", "Au", "Pb", "Au", "Pb", "Au", "Au", "Pb", "Au", "Au", "Pb", "Au", "Au", "Pb", "Au", "Au"], "cartesian_positions_angstrom": [[-2.429, 1.94, -11.624], [2.318, 5.06, -11.254], [0.219, 2.941, -11.196], [-2.604, 5.001, -9.394], [0.332, 4.984, -9.214], [-3.998, 2.502, -8.688], [-1.028, 2.549, -8.703], [-2.505, 2.522, -7.142], [-3.029, 5.033, -7.065], [0.51, 5.047, -7.073], [0.39, 2.508, -7.0], [2.126, 5.036, -6.991], [-2.454, 1.276, -6.302], [-2.58, 3.769, -6.299], [-2.607, 6.279, -6.237], [0.092, 3.789, -6.245], [-0.0, 1.258, -6.194], [-1.249, 3.805, -5.417], [-1.265, 6.267, -5.416], [-1.251, 1.322, -5.312], [-3.785, 3.714, -5.313], [1.259, 3.776, -5.25], [-1.258, 5.037, -4.494], [-3.774, 2.487, -4.46], [-1.261, 2.549, -4.46], [1.257, 5.054, -4.424], [-3.777, 5.016, -4.424], [0.0, 5.036, -3.561], [-2.518, 2.518, -3.561], [-2.518, 5.036, -3.561], [0.0, 0.0, -3.561], [0.0, 2.518, -3.561], [0.0, 6.294, -2.67], [-2.518, 3.777, -2.67], [-2.518, 6.294, -2.67], [0.0, 1.259, -2.67], [0.0, 3.777, -2.67], [1.259, 3.777, -1.78], [-1.259, 1.259, -1.78], [-1.259, 3.777, -1.78], [-1.259, 6.294, -1.78], [-3.777, 3.777, -1.78], [1.259, 5.036, -0.89], [-1.259, 2.518, -0.89], [-1.259, 5.036, -0.89], [-3.777, 2.518, -0.89], [1.259, 2.518, -0.89], [-2.518, 5.036, 0.0], [0.0, 0.0, 0.0], [0.0, 2.518, 0.0], [0.0, 5.036, 0.0], [-2.518, 2.518, 0.0], [-2.518, 6.294, 0.89], [0.0, 1.259, 0.89], [0.0, 3.777, 0.89], [-2.518, 1.259, 0.89], [-2.518, 3.777, 0.89], [-1.259, 3.777, 1.78], [-1.259, 6.294, 1.78], [-3.777, 3.777, 1.78], [1.259, 3.777, 1.78], [-1.259, 1.259, 1.78], [-1.259, 5.036, 2.67], [-3.777, 2.518, 2.67], [1.259, 2.518, 2.67], [1.259, 5.036, 2.67], [-1.259, 2.518, 2.67], [0.0, 2.518, 3.561], [0.0, 5.036, 3.561], [-2.518, 2.518, 3.561], [-2.518, 5.036, 3.561], [0.0, 0.0, 3.561], [0.0, 1.26, 4.444], [-2.52, 6.295, 4.453], [-2.51, 3.779, 4.448], [-0.007, 6.29, 4.448], [0.004, 3.776, 4.454], [-1.264, 1.26, 5.327], [-3.771, 3.778, 5.327], [-1.248, 3.78, 5.345], [-1.268, 6.288, 5.346], [1.26, 3.775, 5.348], [-1.241, 2.516, 6.202], [-3.792, 2.52, 6.203], [-3.742, 5.032, 6.238], [1.222, 5.037, 6.236], [-1.263, 5.034, 6.276], [-2.51, 2.519, 7.031], [0.058, 2.509, 7.087], [2.452, 5.044, 7.085], [-0.034, 5.048, 7.194], [-2.488, 5.026, 7.2], [-0.007, 1.257, 7.965], [-2.531, 1.351, 8.019], [-2.501, 3.685, 8.019], [0.003, 3.708, 8.075], [-2.527, 6.355, 8.076], [-3.787, 3.396, 8.761], [-1.256, 1.636, 8.777], [-1.262, 6.808, 8.848], [-1.257, 3.274, 8.884], [1.255, 3.774, 8.897], [1.214, 5.198, 10.43], [-3.752, 4.788, 10.455], [-1.262, 3.684, 11.03], [-1.011, 6.826, 11.243], [-0.704, 1.405, 12.753], [1.457, 3.422, 13.181], [-1.31, 4.05, 13.871], [-0.111, 6.506, 14.763], [0.442, 0.915, 15.413], [-1.963, 5.241, 16.458], [0.514, 3.995, 16.352], [-1.884, 2.447, 17.515], [2.434, 4.948, 18.242], [1.27, 2.442, 18.607], [-0.812, 4.998, 19.85], [-0.922, 1.672, 20.357], [-3.458, 2.905, 20.482]]}}], "run_times": ["structure search with the learned potential PET-MAD (119 atoms): 969 s on 16 vCPUs (AMD EPYC).", "r²SCAN relaxation in our DFT code (119 atoms): 280 s on 16 vCPUs (Intel Xeon).", "r²SCAN single point in our DFT code (119 atoms): 479 s on 16 vCPUs (Intel Xeon)."]}